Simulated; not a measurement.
{"formula": "FeCo3Al2", "space_group": "P4/mmm", "property": "Bader charges", "method": {"name": "r²SCAN, with Bader's analysis of the density", "program": "our DFT code", "known_error": "In our tests on over 100 crystals, our DFT code's and VASP's mean charges of an element differed by 0.01 e in the median, and by about 0.3 e at most, in perchlorates, where our DFT code's match a calculation with all the electrons."}, "notes": ["Sites are numbered by element in the order of the structure's list, and are given only where an element's atoms differ by 0.05 e or more.", "A Bader charge is not an oxidation state: in a salt it's usually smaller, and in an alloy it also counts how the atoms share the space.", "Our own script averages the atoms' charges, and gives any maximum of the density on a bond between two like atoms of a non-metal or metalloid to those atoms.", "Electrons between the atoms, as in an electride, count as an atom's unless the density has a maximum there.", "The remaining notes are on the crystal's structure and ground state.", "r²SCAN puts the magnetic metals Cr, Fe and Co too low in energy beside many of their compounds, so one that has been made can seem unstable, most of all where that element is among its competing phases.", "r²SCAN can give a metal moments that are too large, or that the real one lacks, and can choose the wrong order."], "structure": {"cell": {"a": 2.835, "c": 8.521}, "sites": [["Fe", "1a", 0, 0, 0], ["Co", "1d", 0.5, 0.5, 0.5], ["Co", "2h", 0.5, 0.5, 0.1611], ["Al", "2g", 0, 0, 0.3321]], "relaxed_in": "r²SCAN", "starting_structure": "a calculated one from the Alexandria database"}, "values": {"mean_charges_e": {"Fe": 0.3, "Co": -1.4, "Al": 1.95}, "charges_of_unlike_sites_e": {"Co1": -2.09, "Co2": -1.06}, "mean_basin_volumes_Å3": {"Fe": 10.6, "Co": 15.8, "Al": 5.3}}, "ground_state": {"method": "r²SCAN", "program": "our DFT code", "energy_above_hull_meV_per_atom": 22, "magnetic_order": "ferromagnetic"}, "run_times": {"this_property": ["Our DFT code, r²SCAN single point with Bader charges (6 atoms, 1,152 k-points, spin-polarised): 53 s on 4 vCPUs (AMD EPYC)."]}}